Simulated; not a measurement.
{"property": "binding energies and charge levels of a defect pair", "host": "wurtzite AlN", "formula": "AlN", "space_group": "P6_3mc", "defect": "Zr on a site of Al next to an interstitial N", "symbol": "Zr_Al–N_i", "method": "The defects' values and the gaps are calculated by DFT, and not measured. The main ones are the hybrid HSE06's, with PBE0's and r²SCAN's beside them where those were obtained. The program is the DFT code, a plane-wave PAW code, at 420 eV, with one mean-value k-point in each supercell. In every functional the cell is held at r²SCAN's lattice, and the host's sites and the distances between them are r²SCAN's. At each charge r²SCAN relaxed many starts in the small cell (sites, bonds made or broken, spins and random moves), and the best of those in the main cell. HSE06 then relaxed the best few at the charges that might be stable, with further starts where a carrier might settle on one atom. PBE0, whose gap is wider, relaxed HSE06's lowest states again. Charged cells have Kumagai and Oba's correction (Phys. Rev. B 89, 195205), by our own code, with the static permittivity. Band edges are the perfect crystal's in the same functional, a hybrid's from a coarse mesh plus r²SCAN's change to a fine one, and they aren't shifted to the measured gap. As a check of the size, r²SCAN's lowest structures were relaxed again in the large cell. There is no spin–orbit coupling, dispersion term or vibrational energy. Each run's spin is collinear and fixed. Open shells with no net spin were tried only on dangling bonds in a covalent crystal, or where some moments had turned over by themselves. Holes on separate anions were mostly tried only with parallel spins, so their net spin is undecided.", "known_error": "Against 60 measured levels of pairs, most of them in Si and none a deep one in an oxide, this method's HSE06 missed by 0.09 eV on average and by at most 0.42, so close levels or spins may be in the wrong order, and 14 of the 60 came out metastable or at or beyond a band's edge. Against 18 measured binding energies HSE06 missed by 0.21 eV on average and by at most 0.74, nearly always binding too strongly. Other functionals' values weren't checked against measurements. Levels in wide-gap oxides and nitrides are probably less sure, since they move with the share of exact exchange. The large cell moved about 95% of r²SCAN's levels and bindings by 0.09 eV or less, though it tends to move a layered host's further. Searching 61 defects again, with three times the random moves, found a lower state in HSE06 for 5 of them, by 0.2 to 0.5 eV, and at 7 of 183 stable charges.", "definitions": "The two parts are nearest neighbours of their kinds of site, and an interstitial lies beside its partner or on an atom beside it. A binding energy is the separate parts' energy less the pair's, so it's positive where they attract. At a fixed charge the parts share it in the cheapest way that their counted states allow, which may leave a hole (h⁺) or an electron (e⁻) to the crystal. At a given Fermi level each has its own stable charge, and electrons come and go at that level. A neutral defect is the lowest of its neutral state and its charged ones with their carriers given to the crystal, at the band's edge or self-trapped. Each charge has the lowest sites, shape and spin that were found for it, so a level may join states on unlike sites. Levels are thermodynamic. Stable charges, structures and unlabelled values are HSE06's. A level at or just beyond an edge is of a localised state, and may lie inside the real gap, above all where HSE06's is too narrow. Another functional's values are for the same charges, from its own valence band, and may lie outside its own gap. They're left out where no such state was obtained in it, or its lowest isn't counted. A state isn't counted if a carrier has over 30% of its weight spread on the far half of the atoms, so shallow, hydrogen-like levels are missing, and such a donor or acceptor shows as charged across the gap. Nor is one in which the host breaks down at an extreme charge, by joining its anions with more holes than the parts bring or by further atoms leaving their sites, though most that have a milder charge's shape do count, as do most pairs with v_O at +2. Such states weren't searched in full. A state's energy is its cell's less the perfect cell's, with its electrons exchanged at the valence band's top and no reservoir for its atoms. Its nearest atoms are in Å from its middle. An atom's moment is the spin in its share of the cell, which can be a neighbour's dangling bond's. A small v is a vacancy.", "notes_with_values_in_HSE06_unless_they_name_another_method": ["Some of these results are doubtful; see the notes after them."], "band_gap_eV": {"HSE06": 5.6, "PBE0": 6.32, "r2SCAN": 4.88}, "binding_energies": {"at_fixed_charge": [{"reaction": "Zr_Al(+1) + N_i(+1) → Zr_Al–N_i(+2)", "binding_eV": {"HSE06": -0.58, "PBE0": -0.58, "r2SCAN": -0.56, "r2SCAN_in_the_large_cell": -0.54}}, {"reaction": "Zr_Al(+1) + N_i(0) → Zr_Al–N_i(+1)", "binding_eV": {"HSE06": 0.9, "PBE0": 0.9, "r2SCAN": 0.91, "r2SCAN_in_the_large_cell": 0.92}}, {"reaction": "Zr_Al(+1) + N_i(-1) → Zr_Al–N_i(0)", "binding_eV": {"HSE06": 1.72, "PBE0": 1.73, "r2SCAN": 1.7, "r2SCAN_in_the_large_cell": 1.72}}, {"reaction": "Zr_Al(-1) + N_i(-1) → Zr_Al–N_i(-2)", "binding_eV": {"HSE06": 2.83, "PBE0": 2.84, "r2SCAN": 2.94, "r2SCAN_in_the_large_cell": 2.94}}], "by_fermi_level_in_HSE06": [{"fermi_level": "the valence band's top", "reaction": "Zr_Al(+1) + N_i(+3) + 2 e⁻ → Zr_Al–N_i(+2)", "binding_eV": {"HSE06": -1.2}}, {"fermi_level": "mid-gap", "reaction": "Zr_Al(+1) + N_i(-1) → Zr_Al–N_i(0)", "binding_eV": {"HSE06": 1.72}}, {"fermi_level": "the conduction band's bottom", "reaction": "Zr_Al(-1) + N_i(-3) → Zr_Al–N_i(-2) + 2 e⁻", "binding_eV": {"HSE06": 1.66}}], "between_neutral_defects_in_HSE06": {"binding_eV": {"HSE06": 3.6}, "with_their_carriers_in_the_crystal": []}}, "stable_charges_in_HSE06": [2, 1, 0, -2], "charge_transition_levels": [{"transition": "(+2/+1)", "above_valence_band_eV": {"HSE06": 0.74, "PBE0": 1.12, "r2SCAN": 0.23, "r2SCAN_in_the_large_cell": 0.24}, "below_conduction_band_in_HSE06_eV": 4.86}, {"transition": "(+1/0)", "above_valence_band_eV": {"HSE06": 1.89, "PBE0": 2.27, "r2SCAN": 1.34, "r2SCAN_in_the_large_cell": 1.35}, "below_conduction_band_in_HSE06_eV": 3.71}, {"transition": "(0/-2)", "above_valence_band_eV": {"HSE06": 4.36, "PBE0": 4.75, "r2SCAN": 3.75, "r2SCAN_in_the_large_cell": 3.74}, "below_conduction_band_in_HSE06_eV": 1.23}], "levels_of_metastable_charges_between": [{"transition": "(0/-1)", "above_valence_band_eV": {"HSE06": 5.38, "r2SCAN": 4.62}, "below_conduction_band_in_HSE06_eV": 0.22}, {"transition": "(-1/-2)", "above_valence_band_eV": {"HSE06": 3.35, "r2SCAN": 2.87}, "below_conduction_band_in_HSE06_eV": 2.25}], "parts_alone": {"Zr_Al": {"stable_charges_in_HSE06": [1, 0, -1], "charge_transition_levels": [{"transition": "(+1/0)", "above_valence_band_eV": {"HSE06": 4.59, "PBE0": 4.97, "r2SCAN": 4.07, "r2SCAN_in_the_large_cell": 4.07}, "below_conduction_band_in_HSE06_eV": 1.01}, {"transition": "(0/-1)", "above_valence_band_eV": {"HSE06": 5.25, "PBE0": 5.64, "r2SCAN": 4.66, "r2SCAN_in_the_large_cell": 4.64}, "below_conduction_band_in_HSE06_eV": 0.35}]}, "N_i": {"stable_charges_in_HSE06": [3, 2, 1, 0, -1, -3], "charge_transition_levels": [{"transition": "(+3/+2)", "above_valence_band_eV": {"HSE06": 0.1, "PBE0": 0.47, "r2SCAN": -0.53, "r2SCAN_in_the_large_cell": -0.49}, "below_conduction_band_in_HSE06_eV": 5.5}, {"transition": "(+2/+1)", "above_valence_band_eV": {"HSE06": 0.52, "PBE0": 0.89, "r2SCAN": -0.03, "r2SCAN_in_the_large_cell": -0.04}, "below_conduction_band_in_HSE06_eV": 5.08}, {"transition": "(+1/0)", "above_valence_band_eV": {"HSE06": 2.23, "PBE0": 2.6, "r2SCAN": 1.7, "r2SCAN_in_the_large_cell": 1.7}, "below_conduction_band_in_HSE06_eV": 3.37}, {"transition": "(0/-1)", "above_valence_band_eV": {"HSE06": 2.71, "PBE0": 3.09, "r2SCAN": 2.13, "r2SCAN_in_the_large_cell": 2.14}, "below_conduction_band_in_HSE06_eV": 2.89}, {"transition": "(-1/-3)", "above_valence_band_eV": {"HSE06": 5.01, "PBE0": 5.4, "r2SCAN": 4.4, "r2SCAN_in_the_large_cell": 4.42}, "below_conduction_band_in_HSE06_eV": 0.58}], "levels_of_metastable_charges_between": [{"transition": "(-2/-3)", "above_valence_band_eV": {"HSE06": 4.2, "r2SCAN": 3.72}, "below_conduction_band_in_HSE06_eV": 1.39}]}}, "states": [{"method": "HSE06", "charge": 4, "stable_for_fermi_levels_eV": null, "net_spin_μB": 0, "structure": "One N lies 0.87 Å from a 4-fold site of Al, with 2 N at 1.26 to 1.34 Å, 1 Al at 1.81 Å and 1 Zr at 2.72 Å. One Zr lies on a 4-fold site of Al, with 5 N at 2.00 to 2.72 Å. Those two atoms are 2.72 Å apart. Of the host's other atoms, these have drawn together: Al–N from 3.08 to 2.19 Å, Al–Al from 3.07 to 2.52 Å, Al–Al from 3.07 to 2.52 Å and Al–N from 3.08 to 1.98 Å. Of the host's other atoms, these have drawn apart: Al–N from 1.90 to 3.06 Å and Al–N from 1.90 to 2.98 Å.", "energy_eV": {"HSE06": -4030.351}, "of_which_Kumagai_Oba_correction_eV": 3.643}, {"method": "HSE06", "charge": 3, "stable_for_fermi_levels_eV": null, "net_spin_μB": 1, "structure": "One Zr lies 0.60 Å from a 4-fold site of Al, with 6 N at 2.00 to 2.36 Å. One N lies 0.63 Å from a 4-fold site of N, with 1 N at 1.17 Å, 1 Al at 1.95 Å and 1 Zr at 2.35 Å. Those two atoms are 2.35 Å apart. Of the host's other atoms, these have drawn apart: Al–N from 1.89 to 2.89 Å and Al–N from 1.89 to 2.46 Å. Its largest moments, in μB, are 0.38 on N and 0.38 on N.", "energy_eV": {"HSE06": -4030.59}, "of_which_Kumagai_Oba_correction_eV": 2.342}, {"method": "HSE06", "charge": 2, "stable_for_fermi_levels_eV": [0.0, 0.74], "net_spin_μB": 2, "structure": "One Zr lies 0.44 Å from a 4-fold site of Al, with 6 N at 2.01 to 2.47 Å. One N lies 0.67 Å from a 4-fold site of N, with 1 N at 1.25 Å, 1 Al at 1.85 Å and 1 Zr at 2.17 Å. Those two atoms are 2.17 Å apart. Of the host's other atoms, these have drawn apart: Al–N from 1.89 to 2.87 Å. Its largest moments, in μB, are 0.86 on N and 0.69 on N.", "energy_eV": {"HSE06": -4030.643}, "of_which_Kumagai_Oba_correction_eV": 1.172, "nearest_atoms": ["N 0.00 0.30 1.04", "Zr 0.00 -0.30 -1.04", "N 0.00 -0.91 1.35", "Al 0.00 1.89 1.99", "N -1.72 -1.32 -1.25", "N 1.72 -1.33 -1.25", "N 0.00 1.72 -1.29", "N 0.00 -0.31 -3.48", "Al -1.76 -1.42 1.97", "Al 1.76 -1.42 1.97"], "next_state_found": {"method": "HSE06", "higher_by_eV": {"HSE06": 0.05}, "net_spin_μB": 0, "structure": "One Zr lies 0.43 Å from a 4-fold site of Al, with 6 N at 2.01 to 2.49 Å. One N lies 0.67 Å from a 4-fold site of N, with 1 N at 1.24 Å, 1 Al at 1.89 Å and 1 Zr at 2.15 Å. Those two atoms are 2.15 Å apart. Of the host's other atoms, these have drawn apart: Al–N from 1.89 to 2.87 Å."}}, {"method": "HSE06", "charge": 1, "stable_for_fermi_levels_eV": [0.74, 1.89], "net_spin_μB": 1, "structure": "One Zr lies on a 4-fold site of Al, with 6 N at 2.03 to 2.66 Å. One N lies 0.70 Å from a 4-fold site of N, with 1 N at 1.33 Å, 1 Al at 1.79 Å and 1 Zr at 2.06 Å. Those two atoms are 2.06 Å apart. Of the host's other atoms, these have drawn apart: Al–N from 1.89 to 2.94 Å. Its largest moments, in μB, are 0.57 on N and 0.26 on N.", "energy_eV": {"HSE06": -4029.899}, "of_which_Kumagai_Oba_correction_eV": 0.387, "nearest_atoms": ["N 0.09 0.33 0.97", "Zr -0.09 -0.33 -0.97", "N -0.14 -0.97 1.09", "Al -0.08 1.85 1.90", "N 1.64 -1.32 -1.37", "N -1.85 -1.31 -1.37", "N -0.11 1.72 -1.40", "Al 1.57 -1.37 1.84", "N 1.51 2.52 1.21"]}, {"method": "HSE06", "charge": 0, "stable_for_fermi_levels_eV": [1.89, 4.36], "net_spin_μB": 0, "structure": "One Zr lies on a 4-fold site of Al, with 6 N at 2.04 to 2.83 Å. One N lies 0.78 Å from a 4-fold site of N, with 1 N at 1.46 Å, 2 Al at 1.78 to 1.91 Å and 1 Zr at 2.07 Å. Those two atoms are 2.07 Å apart. Of the host's other atoms, these have drawn apart: Al–N from 1.89 to 2.91 Å.", "energy_eV": {"HSE06": -4028.01}, "of_which_Kumagai_Oba_correction_eV": 0, "nearest_atoms": ["N 0.27 0.27 0.96", "Zr -0.27 -0.27 -0.96", "N -0.46 -1.00 0.96", "Al -0.24 1.80 1.72", "Al 1.32 -1.19 1.63", "N 1.44 -1.26 -1.49", "N -2.04 -1.25 -1.50", "N -0.30 1.76 -1.49", "N 1.33 2.59 1.08"], "next_state_found": {"method": "HSE06", "higher_by_eV": {"HSE06": 0.05}, "net_spin_μB": 0, "structure": "One Zr lies on a 4-fold site of Al, with 6 N at 2.04 to 2.83 Å. One N lies 0.78 Å from a 4-fold site of N, with 1 N at 1.46 Å, 2 Al at 1.78 to 1.91 Å and 1 Zr at 2.07 Å. Those two atoms are 2.07 Å apart. Of the host's other atoms, these have drawn apart: Al–N from 1.89 to 2.89 Å."}}, {"method": "HSE06", "charge": -1, "stable_for_fermi_levels_eV": null, "net_spin_μB": 1, "structure": "One N lies between the sites, with 2 Al at 1.78 to 1.89 Å, 1 Zr at 2.04 Å and 1 N at 2.06 Å. One Zr lies on a 4-fold site of Al, with 5 N at 2.04 to 2.13 Å. Those two atoms are 2.04 Å apart. Of the host's other atoms, these have drawn together: Al–N from 3.08 to 2.00 Å. Of the host's other atoms, these have drawn apart: Al–N from 1.90 to 3.18 Å. Its largest moments, in μB, are 0.42 on N and 0.40 on N.", "energy_eV": {"HSE06": -4022.633}, "of_which_Kumagai_Oba_correction_eV": 0.003}, {"method": "HSE06", "charge": -2, "stable_for_fermi_levels_eV": [4.36, 5.6], "net_spin_μB": 0, "structure": "One Zr lies on a 4-fold site of Al, with 6 N at 2.08 to 2.94 Å. One N lies between the sites, with 5 Al at 1.94 to 2.05 Å, 1 Zr at 2.11 Å and 3 N at 2.28 to 2.31 Å. Those two atoms are 2.11 Å apart.", "energy_eV": {"HSE06": -4019.28}, "of_which_Kumagai_Oba_correction_eV": 0.408, "nearest_atoms": ["Zr 0.76 -0.43 0.59", "N -0.76 0.43 -0.59", "Al -2.19 1.27 -1.61", "Al -0.79 -1.24 -1.65", "Al 0.68 1.32 -1.66", "Al -2.20 -0.37 0.60", "Al -0.78 2.10 0.60", "N -0.82 -1.72 0.23", "N 1.05 1.60 0.22", "N 2.53 -1.46 0.07", "N 0.83 -0.47 2.71", "N -2.58 1.50 0.29", "N 0.90 -0.51 -2.35", "N -2.36 -0.49 -2.44", "N -0.76 2.30 -2.44"], "next_state_found": {"method": "HSE06", "higher_by_eV": {"HSE06": 0.06}, "net_spin_μB": 0, "structure": "One N lies between the sites, with 5 Al at 1.94 to 2.04 Å, 1 Zr at 2.11 Å and 3 N at 2.28 to 2.30 Å. One Zr lies on a 4-fold site of Al, with 5 N at 2.07 to 2.13 Å. Those two atoms are 2.11 Å apart."}}, {"method": "HSE06", "charge": -3, "stable_for_fermi_levels_eV": null, "net_spin_μB": 1, "structure": "One Zr lies on a 4-fold site of Al, with 5 N at 2.01 to 2.27 Å. One N lies between the sites, with 3 Al at 1.74 to 1.92 Å and 1 Zr at 2.01 Å. One N lies between the sites, with 4 Al at 1.81 to 2.21 Å and 1 Zr at 2.05 Å. A 4-fold site of N is empty, 1.64 Å from the Zr, 1.02 Å from the N and 1.65 Å from the N. Its largest moments, in μB, are 0.38 on Zr and 0.13 on Al.", "energy_eV": {"HSE06": -4013.143}, "of_which_Kumagai_Oba_correction_eV": 1.171}], "search": {"charges_tried": [-4, -3, -2, -1, 0, 1, 2, 3, 4, 5, 6], "r2SCAN_relaxations_in_the_small_cell": 734, "r2SCAN_relaxations_in_the_main_cell": 92, "HSE06_relaxations": 43}, "host_crystal": {"lattice": "relaxed in r²SCAN", "primitive_cell_Å": ["3.1066 0.0000 0.0000", "-1.5533 2.6904 0.0000", "0.0000 0.0000 4.9785"], "atoms_Å": ["Al 0.0000 1.7936 0.0010", "Al 1.5533 0.8968 2.4902", "N 0.0000 1.7936 1.9008", "N 1.5533 0.8968 4.3900"], "static_permittivity_in_r2SCAN_xx_yy_zz": [7.7, 7.7, 9.1], "supercells": {"small": {"atoms": 72, "nearest_image_Å": 9.6}, "main": {"atoms": 160, "nearest_image_Å": 12.4, "matrix": [[-4, 0, 0], [1, -2, 2], [2, 5, 0]], "k_point": [0.188, 0.145, 0.25]}, "large": {"atoms": 320, "nearest_image_Å": 15.9}}}, "notes_on_the_results": {"notes_with_values_in_HSE06_unless_they_name_another_method": ["Zr_Al–N_i(+2) has another spin within 0.1 eV, so its spin is undecided."]}, "run_times": ["search of many r²SCAN relaxations, four at a time, in the small cell, 16 runs (72 to 73 atoms): 432 to 1,098 s each on 16 vCPUs (AMD EPYC).", "r²SCAN relaxation, in the main cell, 93 runs: 26 to 224 s each on 8 vCPUs (AMD EPYC, Intel Xeon).", "HSE06 band edges, in the primitive cell (4 atoms): 8 s on 32 vCPUs (AMD EPYC).", "r²SCAN band edges, in the primitive cell, 2 runs (4 atoms): 6 to 10 s each on 32 vCPUs (AMD EPYC).", "HSE06 relaxation, in the main cell, 44 runs: 5 to 15 s each on one H100.", "r²SCAN relaxation, in the large cell: 29 s on 32 vCPUs (AMD EPYC).", "r²SCAN relaxation, in the large cell, 5 runs: 5 to 8 s each on one H100.", "PBE0 relaxation, in the main cell, 6 runs: 4 to 8 s each on one H100.", "PBE0 band edges, in the primitive cell (4 atoms): 9 s on 32 vCPUs (AMD EPYC)."]}